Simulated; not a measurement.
{"formula": "Rb3Sb2Br9", "space_group": "P-3m1", "property": "orbital make-up of the electronic states", "method": {"name": "r²SCAN+rVV10, with Löwdin's projections of the states", "program": "our DFT code", "known_error": "In our tests on 61 crystals, our DFT code and VASP agreed within 0.05 eV on a centre and 1 point on a share nine times in ten, but another choice of orbitals often changes a share by 10 to 60% of itself, and typically moves a centre by 0.1 eV, or by 0.3 for an early metal's d and 0.7 for a metal's p."}, "notes": ["Our DFT code projects the states on free atoms' orbitals, made orthogonal by Löwdin's method, and our own script averages over energy, so counts and shares are approximate.", "A shell's centre is the mean energy of the middle 80% of its filled states, over all its element's atoms, and its marks are the means around their 10% and 90% points. Its count includes its share of the bonds, so a formally empty shell has one too.", "Energies are from the valence-band top, and states are counted down to −17 eV. A shell may have gaps between its marks, so its centre is a mean and needn't be a level. Weight in a distant band can pull a mark far out, and the centre too.", "The shares of the highest filled and the lowest empty state are means over any states that are degenerate with them. Those within 0.3 eV can differ, since a flatter band nearby can outweigh that state.", "The rest of the states lies in shells that aren't named, such as most elements' outer s, or in no orbital, as between the atoms. Most metals' empty p shells aren't projected on, so their neighbours' counts and shares take in part of that weight.", "These states are calculated without spin–orbit coupling, which would split Br 4p, Rb 4p and Sb 5p.", "The remaining notes are on the crystal's structure and ground state.", "A real form can lie above another if it is made at high pressure or temperature. DFT can also misrank two forms, as r²SCAN puts rutile above anatase, and hcp Co above bcc.", "The gap of a halide in r²SCAN+rVV10 is typically 25 to 35% too narrow, by our tests.", "With spin–orbit coupling a gap in r²SCAN+rVV10 is usually too narrow, so it needn't be nearer the real one than the gap without."], "caution": "The crystal's structure or ground state is in some doubt; see the notes after the results.", "values": {"filled_shells": {"Rb 4p": {"electrons_per_atom": 6.0, "centre_eV": -10.77, "lower_mark_eV": -10.8, "upper_mark_eV": -10.7}, "Sb 5s": {"electrons_per_atom": 1.9, "centre_eV": -8.02, "lower_mark_eV": -12.7, "upper_mark_eV": -0.6}, "Sb 5p": {"electrons_per_atom": 2.2, "centre_eV": null, "lower_mark_eV": null, "upper_mark_eV": -2.9}, "Br 4p": {"electrons_per_atom": 5.5, "centre_eV": -2.51, "lower_mark_eV": -4.4, "upper_mark_eV": -1.5}}, "shares_within_0.3_eV_of_the_valence_band_top_percent": {"Br 4p": 72, "Sb 5s": 25, "Sb 5p": 2, "the rest": 1}, "shares_within_0.3_eV_of_the_conduction_band_bottom_percent": {"Sb 5p": 64, "Br 4p": 25, "Sb 5s": 1, "the rest": 11}, "shares_of_the_highest_filled_state_percent": {"Br 4p": 72, "Sb 5s": 27, "the rest": 1}, "shares_of_the_lowest_empty_state_percent": {"Sb 5p": 63, "Br 4p": 23, "Sb 5s": 2, "the rest": 12}}, "structure": {"cell": {"a": 7.736, "c": 9.597}, "sites": [["Rb", "1a", 0, 0, 0], ["Rb", "2d", "1/3", "2/3", 0.3329], ["Sb", "2d", "1/3", "2/3", 0.8072], ["Br", "3e", 0.5, 0, 0], ["Br", "6i", 0.1658, 0.8342, 0.6582]], "relaxed_in": "r²SCAN+rVV10", "starting_structure": "a calculated one from the Materials Project"}, "ground_state": {"method": "r²SCAN+rVV10", "program": "our DFT code", "energy_above_hull_meV_per_atom": 14, "magnetic_order": "none"}, "notes_on_the_results": {"notes": ["Part of Sb 5p lies far down, among the s bands, which pull its lower mark down to −14.2 eV, and can pull its centre too, which comes out at −5.23 eV, so neither is given as a value.", "The highest energy at which Rb 4p holds most of the states is −10.69 eV, and the next band begins 0.95 eV above that.", "The remaining notes are on the crystal's structure and ground state.", "The crystal lies 14 meV per atom above another structure of this formula, one from the Materials Project in space group P2_1/c."]}, "run_times": {"this_property": ["Our DFT code, r²SCAN+rVV10 single point with density of states (14 atoms, 48 k-points, 486-point k-mesh for the density of states): 21 s on 16 vCPUs (AMD EPYC)."]}}